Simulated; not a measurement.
{"formula": "Mg3As2", "space_group": "P-3m1", "property": "orbital make-up of the electronic states", "method": {"name": "r²SCAN, with Löwdin's projections of the states", "program": "our DFT code", "known_error": "In our tests on 61 crystals, our DFT code and VASP agreed within 0.05 eV on a centre and 1 point on a share nine times in ten, but another choice of orbitals often changes a share by 10 to 60% of itself, and typically moves a centre by 0.1 eV, or by 0.3 for an early metal's d and 0.7 for a metal's p."}, "notes": ["Our DFT code projects the states on free atoms' orbitals, made orthogonal by Löwdin's method, and our own script averages over energy, so counts and shares are approximate.", "A shell's centre is the mean energy of the middle 80% of its filled states, over all its element's atoms, and its marks are the means around their 10% and 90% points. Its count includes its share of the bonds, so a formally empty shell has one too.", "Energies are from the valence-band top, and states are counted down to −17 eV. A shell may have gaps between its marks, so its centre is a mean and needn't be a level. Weight in a distant band can pull a mark far out, and the centre too.", "The shares of the highest filled and the lowest empty state are means over any states that are degenerate with them. Those within 0.3 eV can differ, since a flatter band nearby can outweigh that state.", "The remaining notes are on the crystal's structure and ground state.", "A real form can lie above another if it is made at high pressure or temperature. DFT can also misrank two forms, as r²SCAN puts rutile above anatase, and hcp Co above bcc.", "The gap in r²SCAN is typically 20 to 30% too narrow, by our tests."], "caution": "Some of these results are doubtful; see the notes after them.", "structure": {"cell": {"a": 4.261, "c": 6.734}, "sites": [["Mg", "1a", 0, 0, 0], ["Mg", "2d", "1/3", "2/3", 0.3579], ["As", "2d", "1/3", "2/3", 0.7669]], "relaxed_in": "r²SCAN", "starting_structure": "a calculated one from the Materials Project"}, "values": {"filled_shells": {"As 4s": {"electrons_per_atom": 1.8, "centre_eV": -10.58, "lower_mark_eV": -11.2, "upper_mark_eV": -8.1}, "As 4p": {"electrons_per_atom": 5.0, "centre_eV": -2.43, "lower_mark_eV": -4.4, "upper_mark_eV": -1.0}}, "shares_within_0.3_eV_of_the_valence_band_top_percent": {"As 4p": 95, "As 4s": 1, "the rest": 4}, "shares_within_0.3_eV_of_the_conduction_band_bottom_percent": {"As 4p": 6, "As 4s": 4, "the rest": 90}, "shares_of_the_highest_filled_state_percent": {"As 4p": 97, "the rest": 3}, "shares_of_the_lowest_empty_state_percent": {"As 4p": 5, "the rest": 95}}, "ground_state": {"method": "r²SCAN", "program": "our DFT code", "energy_above_hull_meV_per_atom": 31, "magnetic_order": "none"}, "notes_on_the_results": {"notes": ["The rest of the states lies in shells that aren't named, such as most elements' outer s, or in no orbital, as between the atoms. At the conduction-band bottom it is so large that the named shells are a poor description. Most metals' empty p shells aren't projected on, so their neighbours' counts and shares take in part of that weight.", "The remaining notes are on the crystal's structure and ground state.", "The crystal lies 31 meV per atom above another structure of this formula, a measured one (COD 1011347) in space group Ia-3."]}, "run_times": {"this_property": ["Our DFT code, r²SCAN single point with density of states (5 atoms, 196 k-points, 2,025-point k-mesh for the density of states): 18 s on 4 vCPUs (AMD EPYC)."]}}